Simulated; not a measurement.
{"formula": "Sr3B6O11(OH)2", "space_group": "P-1", "property": "refractive index and optical absorption", "method": {"name": "r²SCAN by independent particles, moved to HSE06's gap, without excitons, local fields, phonons or spin–orbit coupling", "program": "dft", "known_error": "In our tests on 54 crystals with direct gaps over 1.2 eV, it missed the refractive index measured below the gap by 3% on average, while Abbe numbers were about a quarter too high, and absorption near the edge was often only half the measured."}, "notes": ["The onsets share the error of HSE06's gap. In our tests on 19 crystals other than halides to which it gave over 6 eV, HSE06 missed the measured gap, mostly an edge of absorption, by 0.65 eV on average, and was usually too narrow.", "The remaining notes are on the crystal's structure and ground state.", "The gap in r²SCAN is typically 20 to 30% too narrow, by our tests."], "values": {"refractive_index_at_long_wavelengths": 1.63, "electronic_permittivity": 2.66, "refractive_index_at_589_nm": 1.64, "refractive_index_at_589_nm_by_polarisation": {"at 35° from b": 1.63, "at 43° from a": 1.64, "at 41° from c": 1.66}, "birefringence_at_long_wavelengths": 0.023, "birefringence_at_589_nm": 0.024, "abbe_number": 82, "onset_of_direct_absorption_at_1_per_μm_eV": 7.45, "onset_above_band_gap_eV": 0.52, "onset_of_direct_absorption_at_10_per_μm_eV": 8.37, "direct_absorption_at_589_nm_per_μm": 0, "efficiency_of_an_ideal_solar_cell_0.5_μm_thick_by_direct_absorption_percent": 0.0}, "structure": {"cell": {"a": 6.623, "b": 6.671, "c": 11.392, "alpha": 91.07, "beta": 94.46, "gamma": 93.24}, "sites": [["Sr", "2i", 0.0679, 0.3781, 0.2648], ["Sr", "2i", 0.3214, 0.2367, 0.9724], ["Sr", "2i", 0.3753, 0.7267, 0.4784], ["H", "2i", 0.2536, 0.6574, 0.9048], ["H", "2i", 0.486, 0.3577, 0.7454], ["B", "2i", 0.0531, 0.8541, 0.2766], ["B", "2i", 0.1158, 0.7795, 0.0652], ["B", "2i", 0.1767, 0.2361, 0.5596], ["B", "2i", 0.2646, 0.966, 0.7021], ["B", "2i", 0.3813, 0.979, 0.2016], ["B", "2i", 0.4595, 0.6613, 0.7719], ["O", "2i", 0.0121, 0.2752, 0.6253], ["O", "2i", 0.0114, 0.7287, 0.1639], ["O", "2i", 0.0346, 0.7247, 0.9575], ["O", "2i", 0.0584, 0.97, 0.7313], ["O", "2i", 0.2418, 0.3621, 0.4785], ["O", "2i", 0.2693, 0.8974, 0.2954], ["O", "2i", 0.2835, 0.0628, 0.5835], ["O", "2i", 0.3004, 0.8913, 0.0827], ["O", "2i", 0.3096, 0.7514, 0.6915], ["O", "2i", 0.3673, 0.1988, 0.1952], ["O", "2i", 0.3726, 0.5858, 0.8818], ["O", "2i", 0.4075, 0.0739, 0.7874], ["O", "2i", 0.4597, 0.5171, 0.2851]], "relaxed_in": "r²SCAN", "starting_structure": "a measured one from the Crystallography Open Database"}, "ground_state": {"method": "r²SCAN", "program": "dft", "energy_above_hull_meV_per_atom": 0, "magnetic_order": "none"}, "notes_on_the_results": {"notes": ["Every transition is moved up by 1.19 eV, which makes the least direct gap 6.93 eV, as in HSE06. That is also its band gap.", "The transition across r²SCAN's least direct gap, at Γ, is weak: its Kane energy 2|p|²/m is 0.07 eV, as a mean over polarisations. That is summed over the 2 transitions within about 0.03 eV of the lowest. The first transition at that point whose mean Kane energy is 1 eV or more lies 1.03 eV higher.", "Direct absorption that is under 1 per μm, but can still matter in a thick piece, begins at the least direct gap of 6.93 eV.", "Some polarisation reaches 1 per μm at 7.21 eV, and at 7.59 eV all of them do, a spread of 0.37 eV. The first polarisation lies at 49° from c and the last at 29° from a, 88° apart.", "Up to 14 eV, the mean ε₂, smoothed, has a peak of 2.8 at 11.6 eV."]}, "run_times": {"this_property": ["HSE06 single point with band energies (48 atoms, 12 k-points, bands at 6 k-points): 46 s on 16 vCPUs (AMD EPYC).", "r²SCAN single point with independent-particle optics, 2 runs (48 atoms, 36 k-points): 33 s (1 k-point for the optics, 116 empty bands) and 11 min (157 empty bands) on 16 vCPUs (AMD EPYC).", "Together these used 3.3 vCPU-hours."]}}